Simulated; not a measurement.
{"defect": "interstitial H", "place": "0.5 Å into the Si from interface 2, the lower (001) face of Si under HfO₂", "stack": "HfO₂ on Si(001)", "series": ["interstitial H in a stack of HfO₂ on Si(001), by its depth at interface 2, the lower (001) face of Si under HfO₂"], "model": "The clean cell has 237 atoms and is 10.9 × 10.9 Å in the plane. It repeats 17 Å of Si and 14 Å of amorphous HfO₂, with no vacuum. The cell is a periodic stack of 17 Å of Si(001), at its own r²SCAN lattice in the plane, and 14 Å of amorphous HfO₂, of about 10.0 g/cm³. The channel's two faces have 24 Si–O and 4 Si–H bonds, and 2 Si–Si between their own atoms. The film has just enough oxygen to close every shell. The learned potentials NEP89 and PET-MAD melted the film and cooled it over about 160 ps, with restraints that kept the faces' chosen bonds, the layers and a small dipole, and kept it from crystallising. It was chosen from several such quenches for a clean gap and a weak field in the channel, in r²SCAN. r²SCAN made and undid 24 defects in it, to let it settle, and relaxed its atoms and its period. A real interface has many local structures, and this is only one model.", "method": "Plane-wave PAW DFT in our DFT code, with waves that fade out about a cutoff of 510 eV and end at 561, the one k-point (¼, ¼, ¼) and 0.01 eV of Gaussian smearing. The meta-GGA r²SCAN and the screened hybrid HSE06 each relaxed all the atoms, at a fixed lattice. The learned potential PET-MAD, which knows no charge, relaxed 70 starts near this site and proposed 27 forms. Rough neutral single points, and then the relaxed states' orbitals, suggested which charges could be stable with the Fermi level between about -1.6 and 2.7 eV on HSE06's scale below. No charge past ±4 was tried, nor past ±2 in a cell that differs from the clean one only by an O atom or an added H. r²SCAN relaxed the likeliest forms, and some that were built by rule, with the charge +1, 0 or −1. In each charge that it held, it also relaxed any new form among the lowest two that another learned potential found from those forms and 32 or more distortions. That search had two rounds, whose starts and forms are counted together, repeats included. The second had more and other distortions, and handed up to twice as many forms to r²SCAN. HSE06 relaxed the lowest of them and further starts, with the charge +1, 0 or −1. Each charge's lowest state was then solved again, in every functional, with a free spin and a search for lower electronic states. A charge counts only if it stays at the defect. Its periodic images are removed by this study's own solution of Komsa and Pasquarello's model, with a Gaussian charge and a fitted dipole between layers of calculated permittivity, lined up at the far atoms. As a check, HSE06 relaxed each state again in a cell of twice the area, without that search. A layer's band edges are calculated apart, in the same functional on a k-mesh, and lined up by the potential at its inner atoms. They are the bulk material's, and lack a thin layer's confinement, though a monolayer's are those of the lone sheet. A crystal's have r²SCAN's shift from spin–orbit coupling, which nothing else has, and a glass's lie in the tails of its bands. No energy has vibrations or temperature.", "known_errors": "Against 10 measured levels of dangling bonds at Si and SiC under SiO₂, HSE06 was 0.58 eV off on average (28% of the gap). That failed our check, as it did no better between like cases than predicting no change. On Si its +1/0 levels were on average 0.31 eV too low (28%), and its 0/−1 levels 0.13 eV too high (12%). On SiC those of a C adatom over a second-layer C, which may not be the measured centre, were 2.01 eV too high (62%). Against 46 measured levels of main-group defects in bulk crystals, placed in the middle of such stacks' channels, HSE06 gave a value for 43, and was 0.13 eV off on average (7% of the gap). That missed our marks, but beat predicting no change between like cases. Against 24 measured levels of transition metals placed likewise, HSE06 was 0.18 eV off on average (13% of the gap). That passed our check. Against 9 measured levels in insulators, which are less surely assigned, HSE06 gave a value for 7, and was 0.54 eV off on average (8% of the insulator's calculated gap), mostly too low. That missed our marks, but beat predicting no change between like cases. Against 36 measured valence offsets at insulators, HSE06 was 0.73 eV off on average (36% of their size), mostly too low. That missed our marks, but beat predicting no change between like cases. HSE06's isotropic hyperfine couplings were a median of 22% from 9 measured ones. That missed our marks, but beat predicting no change between like cases. This stack's HSE06 barrier for holes from Si into amorphous HfO₂, as a mean over its interfaces, is 0.20 eV (8%) under the median of 6 laboratories' measurements, which span 0.6 eV. This stack's HSE06 barrier for electrons from the valence edge of Si into amorphous HfO₂, as a mean over its interfaces, is 0.07 eV (2%) under one laboratory's measurement. A 4×4 k-mesh moved r²SCAN's formation energies of seven defects by up to 0.03 eV (about 1%) in a stack on Si that is 12 Å wide, and a Si vacancy's by 0.18 eV (about 5%) in one of 11 Å. The search for forms had one round unless the method says two, and it can miss a lower one, above all in a glass. After one round, a harder search put some charge over 0.1 eV lower in r²SCAN in 18 of 70 random defects, by 0.55 eV on average (19% of those formation energies) and up to 1.3. After two, a third round did so in 8 of 50 others, by 0.47 eV on average (23% of those formation energies) and up to 1.0. A state with fewer than two unpaired electrons had our DFT code's light search for lower electronic states, and its standard one lowered none of 180 such states. In 139 defects, VASP's r²SCAN levels on the same structures differed by 0.02 eV on average (0.8% of the first layer's HSE06 gap).", "notes": ["In charge +1 it lies 1.7 Å into the amorphous HfO₂ from interface 2, the lower (001) face of Si under HfO₂.", "In charge −1 it lies 2.2 Å into the amorphous HfO₂ from interface 2, the lower (001) face of Si under HfO₂.", "At a level outside the gap of Si, one of the two charges would in time give its carrier to those bands. It stays at the defect here, since this thin cell's gap is wider or its own atoms hold it."], "conventions": "Edges, levels and orbitals count from each functional's own valence edge of Si, where that layer comes nearest to the defect. A formation energy has the Fermi level there, and exchanges atoms with H₂ molecules. Atoms keep their numbers in the clean stack. The near atoms' places count from the defect's centre, with z across the layers. Each is at its periodic image nearest that, so a bond may cross the cell's edge. An IAO charge is an atom's charge in our DFT code's intrinsic atomic orbitals. A distortion includes any shift of whole layers against each other, which so small a cell can exaggerate.", "band_edges_eV": {"HSE06": {"Si": {"valence": 0.0, "conduction": 1.13}, "amorphous HfO₂": {"valence": -2.86, "conduction": 2.69}}, "HISS": {"Si": {"valence": 0.0, "conduction": 1.41}, "amorphous HfO₂": {"valence": -3.22, "conduction": 3.13}}, "TASK": {"Si": {"valence": 0.0, "conduction": 1.0}, "amorphous HfO₂": {"valence": -2.6, "conduction": 2.71}}, "r²SCAN": {"Si": {"valence": 0.0, "conduction": 0.76}, "amorphous HfO₂": {"valence": -2.34, "conduction": 2.11}}, "G₀W₀ from HSE06, in the bulk crystal, on HSE06's scale, with no like correction to the defect's levels": {"known_error": "G₀W₀'s edges aren't shown to be better than the hybrids'. It has no vertex terms or vibrations, its gap of Si is 1.41 eV, or 26% over the 1.12 measured at room temperature, and a start from r²SCAN made seven crystals' gaps 6 to 15% narrower.", "Si": {"valence": -0.55, "conduction": 0.86}}}, "lowest held charges as the Fermi level rises through the gap of Si": {"HSE06": ["+1", "−1"], "HISS": ["+1", "−1"], "TASK": ["+1", "−1"], "r²SCAN": ["+1", "−1"]}, "charge_transition_levels": [{"charges": "+1/0", "against Si": {"over the conduction edge": ["HSE06", "HISS", "TASK", "r²SCAN"]}, "in_HSE06": {"both_charges_can_be_the_lowest": false, "mass_weighted_distortion_angstrom_root_u": 6.3, "that without the shift of the whole Si against the rest": 5.7, "note": "The two charges differ in their bonds, so the distortion and any relaxation energy include that rebonding, which may have a barrier.", "from the edges of Si, eV": {"under_conduction": -1.19}, "from the edges of amorphous HfO₂, eV": {"over_valence": 5.18, "under_conduction": 0.38}, "at the fixed atoms of charge 0": {"vertical_level_eV": -0.06, "relaxation_energy_eV": 2.37}}}, {"charges": "+1/−1", "eV": {"HSE06": 0.89, "HISS": 1.07, "TASK": 0.75, "r²SCAN": 0.59}, "against Si": {"in the gap": ["HSE06", "HISS", "TASK", "r²SCAN"]}, "in_HSE06": {"both_charges_can_be_the_lowest": true, "mass_weighted_distortion_angstrom_root_u": 24.8, "that without the shift of the whole Si against the rest": 22.4, "note": "The two charges differ in their bonds, so the distortion and any relaxation energy include that rebonding, which may have a barrier.", "from the edges of Si, eV": {"over_valence": 0.89, "under_conduction": 0.24}, "from the edges of amorphous HfO₂, eV": {"over_valence": 3.75, "under_conduction": 1.8}, "eV in a cell of twice the area": 0.92}}, {"charges": "0/−1", "against Si": {"under the valence edge": ["HSE06", "HISS", "TASK", "r²SCAN"]}, "in_HSE06": {"both_charges_can_be_the_lowest": false, "mass_weighted_distortion_angstrom_root_u": 25.2, "that without the shift of the whole Si against the rest": 22.5, "note": "The two charges differ in their bonds, so the distortion and any relaxation energy include that rebonding, which may have a barrier.", "from the edges of Si, eV": {"under_conduction": 1.67}, "from the edges of amorphous HfO₂, eV": {"over_valence": 2.32, "under_conduction": 3.23}, "at the fixed atoms of charge 0": {"vertical_level_eV": 0.9, "relaxation_energy_eV": 1.44}, "eV in a cell of twice the area": -0.46}}], "charge_states": [{"charge": "+1", "formation_energy_eV": {"HISS": -0.93, "r²SCAN": -0.35}, "in_HSE06": {"net_spin_moment_mu_B": 0, "atoms": [{"atom": "H238", "bonds_angstrom": {"O155": 0.961}, "iao_charge": 0.4}], "new_bonds_angstrom": {"O155–H238": 0.96}, "largest_move_of_a_host_atom_angstrom": {"within 5 Å": 0.3, "beyond": 0.11}, "included_correction_for_periodic_images_eV": -0.01, "near_atoms_angstrom": {"Si9": [1.43, -0.61, 1.11], "Si1": [0.37, -2.32, -0.2], "H238": [0.92, 0.76, -2.24], "O118": [1.36, 2.2, -0.3], "O119": [-0.07, -1.98, -1.72], "Si17": [0.03, 0.69, 2.57], "Si2": [2.6, 1.15, 0.0], "Si14": [-1.38, 2.12, 1.35], "Si3": [0.19, 3.28, 0.09], "H124": [0.9, -1.3], "O155": [0.99, 1.38, -2.98], "Si6": [-3.24, 1.25, 0.18], "O120": [3.28, 1.01, -1.48], "Si16": [-1.35, -3.33, 1.1], "O117": [1.53, -3.45, -0.46], "O121": [-0.49, 3.78, -1.3], "Si18": [2.75, -1.91, 2.59]}}, "change of HSE06's formation energy in a cell of twice the area, eV": 0.01, "higher_forms_without_the_electronic_search": {"r²SCAN": [{"eV_higher": 0.37, "net_spin_moment_mu_B": 0, "new_bonds_angstrom": {"O175–H238": 0.98}}, {"eV_higher": 0.44, "net_spin_moment_mu_B": 0, "new_bonds_angstrom": {"O120–H238": 0.99}, "broken_bonds_angstrom": {"O158–Hf215": 3.11}}, {"eV_higher": 0.55, "net_spin_moment_mu_B": 0, "new_bonds_angstrom": {"O120–H238": 0.99}, "broken_bonds_angstrom": {"O158–Hf215": 3.22}}, {"eV_higher": 0.83, "net_spin_moment_mu_B": 0, "new_bonds_angstrom": {"Si1–H238": 1.68, "Si9–H238": 1.6}, "broken_bonds_angstrom": {"Si1–Si9": 3.13}}]}}, {"charge": "0", "in_HSE06": {"net_spin_moment_mu_B": 1, "atoms": [{"atom": "H238", "bonds_angstrom": {"Si9": 1.577}, "iao_charge": -0.08}], "new_bonds_angstrom": {"Si9–H238": 1.58}, "largest_move_of_a_host_atom_angstrom": {"within 5 Å": 0.28, "beyond": 0.12}, "hirshfeld_spins": {"Si18": 0.23, "H238": 0.14, "Si9": 0.11, "Si1": 0.09}, "hyperfine_couplings_MHz": [{"atom": "H238", "isotope": "H-1", "isotropic": 379.1, "principal_values": [377.9, 378.4, 381.1]}, {"atom": "Si18", "isotope": "Si-29", "isotropic": -280.7, "principal_values": [-348.1, -247.9, -246.1]}, {"atom": "Si1", "isotope": "Si-29", "isotropic": -109.5, "principal_values": [-136.8, -96.4, -95.4]}, {"atom": "Si17", "isotope": "Si-29", "isotropic": -65.0, "principal_values": [-78.9, -58.2, -57.8]}], "localised_orbitals": [{"eV": -0.07, "spin": "up", "filling": 1.0, "share_on_the_near_atoms": 0.58, "largest_shares": {"Si18": 0.18, "H238": 0.12, "Si9": 0.09, "Si1": 0.06}}, {"eV": 0.89, "spin": "down", "filling": 0.0, "share_on_the_near_atoms": 0.65, "largest_shares": {"Si18": 0.2, "H238": 0.14, "Si9": 0.09, "Si1": 0.08}}], "included_correction_for_periodic_images_eV": 0.0, "near_atoms_angstrom": {"H238": [0.0, 0.0, 0.0], "Si9": [1.19, -0.5, 0.9], "Si1": [0.33, -2.44, -0.23], "Si17": [0.0, 0.72, 2.6], "O119": [-0.1, -2.14, -1.75], "O118": [1.44, 2.35, -0.35], "Si2": [2.57, 1.19, -0.08], "Si14": [-1.4, 2.13, 1.34], "Si3": [0.16, 3.29, 0.04], "H124": [-3.06, 0.93, -1.31], "Si6": [-3.26, 1.27, 0.17], "O155": [1.08, 1.6, -3.16], "Si16": [-1.4, -3.34, 1.11], "O120": [3.34, 1.07], "O117": [-3.56, -0.46], "O121": [-0.56, 3.74, -1.33], "Si18": [2.67, -1.89, 2.56]}}, "change of HSE06's formation energy in a cell of twice the area, eV": 0.01}, {"charge": "−1", "formation_energy_eV": {"HSE06": 1.09, "HISS": 1.2, "r²SCAN": 0.84}, "in_HSE06": {"net_spin_moment_mu_B": 0, "atoms": [{"atom": "H238", "bonds_angstrom": {"Hf211": 1.924, "Hf169": 1.962}, "bond_angles_degrees": [102.5], "iao_charge": -0.24}, {"atom": "O116", "bonds_angstrom": {"Si5": 1.637, "Si8": 1.646}, "bond_angles_degrees": [160.7], "iao_charge": -0.92, "iao_charge_in_the_clean_stack": -0.88}, {"atom": "Hf153", "bonds_angstrom": {"O181": 2.013, "O126": 2.052, "O152": 2.078, "O204": 2.101, "O133": 2.195, "O230": 2.255}, "iao_charge": 1.6, "iao_charge_in_the_clean_stack": 1.58}, {"atom": "O123", "bonds_angstrom": {"Si5": 1.607, "Hf169": 2.006}, "bond_angles_degrees": [147.1], "iao_charge": -0.84, "iao_charge_in_the_clean_stack": -0.88}, {"atom": "Hf211", "bonds_angstrom": {"H238": 1.924, "O202": 2.001, "O184": 2.028, "O181": 2.03, "O175": 2.05, "O131": 2.23}, "iao_charge": 1.44, "iao_charge_in_the_clean_stack": 1.56}, {"atom": "Hf135", "bonds_angstrom": {"O193": 1.913, "O194": 2.077, "O234": 2.085, "O132": 2.183, "O229": 2.242, "O178": 2.351, "O191": 2.45}, "iao_charge": 1.56, "iao_charge_in_the_clean_stack": 1.6}, {"atom": "O237", "bonds_angstrom": {"Hf220": 2.03, "Hf223": 2.211, "Hf206": 2.265, "Hf205": 2.323}, "bond_angles_degrees": [97.3, 98.9, 99.8, 100.7, 104.6, 149.8], "iao_charge": -0.78, "iao_charge_in_the_clean_stack": -0.8}, {"atom": "Hf148", "bonds_angstrom": {"O140": 2.036, "O188": 2.043, "O150": 2.051, "O229": 2.134, "O200": 2.16, "O189": 2.374, "O221": 2.555}, "iao_charge": 1.55, "iao_charge_in_the_clean_stack": 1.54}], "new_bonds_angstrom": {"O128–Hf217": 2.4, "O131–Hf215": 2.35, "Hf135–O191": 2.45, "Hf148–O221": 2.55, "Hf169–O181": 2.34, "Hf169–H238": 1.96, "Hf215–O225": 2.36, "Hf223–O237": 2.21}, "broken_bonds_angstrom": {"O123–Hf211": 3.81, "Hf135–O237": 3.13, "Hf148–O162": 2.97, "Hf166–O177": 3.13, "Hf171–O200": 2.98, "O202–Hf213": 2.88}, "largest_move_of_a_host_atom_angstrom": {"within 5 Å": 1.1, "beyond": 0.58}, "included_correction_for_periodic_images_eV": 0.01, "near_atoms_angstrom": {"Si9": [1.4, -0.5, 1.13], "Si1": [0.36, -2.23, -0.21], "O119": [-0.19, -2.03, -1.72], "O118": [1.36, 2.34, -0.19], "Si17": [0.06, 0.82, 2.62], "Si2": [2.57, 1.26, 0.05], "Si14": [-1.35, 2.3, 1.47], "H124": [-2.74, 0.97, -1.1], "Si3": [0.15, 3.4, 0.06], "Si6": [-3.12, 1.38, 0.29], "O155": [0.94, 1.43], "Si16": [-1.29, -3.22, 1.18], "O117": [1.59, -3.29, -0.47], "O120": [3.23, 1.12, -1.41], "O121": [-0.6, 3.66, -1.35], "Si18": [2.75, -1.76, 2.63], "O175": [1.74, -1.31, -3.87], "H238": [3.92, -0.83, -2.71], "O152": [-3.32, -1.59, -3.43], "O116": [-4.08, -2.97, -0.29], "Si8": [-3.02, -4.23, -0.13], "Si5": [-5.06, -1.72, 0.1], "O123": [-5.18, -0.73, -1.16], "O230": [-1.68, -3.54, -4.09], "O126": [-4.6, -1.69], "Hf211": [3.49, -2.37, -3.79], "O202": [2.52, -4.04, -3.27], "Hf169": [-5.08, -0.52, -3.15], "Hf153": [-3.77, -3.61, -3.24], "Hf223": [-2.58, -1.46, -5.41], "O181": [5.3, -2.8, -2.97], "O131": [4.75, -0.92, -4.92], "O184": [3.58, -3.01, -5.71], "O133": [-4.21, -3.13, -5.34], "O204": [-4.44, 5.45, -4.02], "O237": [-3.53, -1.76, -7.39], "Hf206": [5.23, -1.99, -6.65], "O188": [3.64, -1.9, -7.92], "Hf220": [-3.61, 0.09, -8.21], "O221": [5.28, -0.06, -7.37], "O140": [2.54, 0.69, -8.69], "Hf205": [-1.71, -2.6, -8.57], "O194": [-5.27, -3.74, -7.64], "Hf148": [3.92, -0.59, -9.46], "O234": [-2.88, -4.35, -8.94], "O229": [-4.99, -1.38, -9.54], "O178": [-2.77, -2.48, -10.39], "O200": [4.92, 1.27, -9.95], "Hf135": [-4.7, -3.6, -9.63], "O150": [3.42, -2.2, -10.63], "O189": [2.75, 0.52, -11.21], "O193": [4.75, -4.82, -9.92], "O132": [-4.93, -2.82, -11.65], "O191": [-3.84, -5.11, -11.35]}}, "change of HSE06's formation energy in a cell of twice the area, eV": 0.08, "higher_forms_without_the_electronic_search": {"r²SCAN": [{"eV_higher": 0.25, "net_spin_moment_mu_B": 0, "new_bonds_angstrom": {"Hf211–H238": 1.88}}, {"eV_higher": 0.96, "net_spin_moment_mu_B": 0, "new_bonds_angstrom": {"Si9–H238": 1.61}, "broken_bonds_angstrom": {"Si9–Si17": 2.82}}, {"eV_higher": 1.06, "net_spin_moment_mu_B": 0, "new_bonds_angstrom": {"Si9–H238": 1.59}, "broken_bonds_angstrom": {"Si9–Si18": 2.81}}, {"eV_higher": 1.44, "net_spin_moment_mu_B": 0, "new_bonds_angstrom": {"Si5–Hf169": 3.09, "O123–H238": 0.99, "O128–Hf217": 2.39, "O131–Hf215": 2.43, "Hf135–O191": 2.47, "Hf169–O181": 2.56, "Hf215–O225": 2.43, "Hf223–O237": 2.25}, "broken_bonds_angstrom": {"Si5–O123": 2.95, "Hf135–O237": 3.1, "Hf166–O177": 3.08, "Hf171–O200": 2.97}}, {"eV_higher": 2.07, "net_spin_moment_mu_B": 0, "new_bonds_angstrom": {"Hf143–H238": 1.84, "Hf212–H238": 2.04}, "broken_bonds_angstrom": {"O123–Hf211": 2.89}}]}}], "agreement_of_the_functionals": {"formation_energies_of_one_sign": "3 of 3"}, "run_times": ["r²SCAN relaxation in our DFT code, 30 runs (237 to 238 atoms): 120 to 616 s each on 16 vCPUs (AMD EPYC, AMD EPYC 9755, Intel Xeon).", "search of the defect's forms with the learned potential PET-MAD, 2 runs (238 atoms): 449 to 634 s each on 16 vCPUs (AMD EPYC).", "r²SCAN single point with a search for lower states in our DFT code, 4 runs (237 to 238 atoms): 243 to 365 s each on 16 vCPUs (AMD EPYC).", "r²SCAN rough single points on the proposed forms in our DFT code, 8 runs (238 atoms): 31 to 653 s each on 16 vCPUs (AMD EPYC, AMD EPYC 9755, Intel Xeon).", "relaxations with a learned potential, and not DFT, 6 runs (238 atoms): 6 to 17 s each on one shared H100.", "HSE06 relaxation in our DFT code, 3 runs (237 to 238 atoms): 712 to 1,214 s each on 16 vCPUs (AMD EPYC, Intel Xeon).", "HSE06 single point with a search for lower states in our DFT code, 6 runs (237 to 238 atoms): 1,194 to 3,376 s each on 32 vCPUs (AMD EPYC, Intel Xeon).", "HSE06 relaxation in our DFT code (238 atoms): 1,050 s on 32 vCPUs (AMD EPYC).", "HISS single point with a search for lower states in our DFT code, 4 runs (237 to 238 atoms): 1,365 to 3,086 s each on 32 vCPUs (AMD EPYC, AMD EPYC 9755, Intel Xeon).", "TASK single point with a search for lower states in our DFT code, 4 runs (237 to 238 atoms): 240 to 1,271 s each on 16 vCPUs (AMD EPYC, Intel Xeon).", "HSE06 relaxation in our DFT code (474 atoms): 61 s on one H200.", "HSE06 relaxation in our DFT code, 3 runs (475 atoms): 63 to 108 s each on one H100."]}